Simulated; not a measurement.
{"formula": "AgReO4", "space_group": "I4_1/a", "property": "lattice thermal conductivity", "of": {"temperature_K": 300}, "method": {"name": "the phonons' Boltzmann equation with three-phonon, four-phonon and isotope scattering, and wave-like tunnelling between branches, on forces from r²SCAN", "program": "The DFT code, phono3py 4.13 and FourPhonon 1.3, with our own scripts for the force constants", "known_error": "In our test of r²SCAN near 300 K on 7 crystals with such strongly damped phonons, it was typically a factor of 1.4 from the measured value, and mostly too low."}, "notes": ["The conductivity is a mean over directions, for the perfect lattice as it is at 0 K, whether or not that survives to this temperature.", "The force constants were fitted to the forces in 118 randomly displaced supercells, with Born charges found by perturbation theory with r²SCAN.", "The strongest bonds set the cubic forces' share, which says little of a loosely held atom.", "The carriers' medians are weighted by the heat that each mode carries, and that of the free path needn't be the product of the other two. These medians follow whichever modes still carry the heat, so more scattering can raise them.", "Branches are counted from the lowest at each wavevector.", "The phonons' mesh has 810 wavevectors, and a listed mode's share of the heat is that of all its equivalent wavevectors together. The modes nearest Γ also stand for the longer waves that the mesh misses, so their shares, and those of the lowest frequencies, depend on the mesh. The four-phonon rates are sampled at random, so the lifetime and share of a mode that is scattered mostly that way can be far off.", "Tunnelling between branches is in the conductivity, and is left out of the shares of the heat and of the medians.", "Wavevectors q are in the reciprocal axes of the conventional cell.", "The values leave out spin–orbit coupling.", "The remaining notes are on the crystal's structure and ground state.", "r²SCAN puts Cu's and Ag's filled d levels too high, so such a compound's gap is typically 0.8 to 1.5 eV too narrow, and can close."], "caution": "Some of these results are doubtful; see the notes after them.", "values": {"conductivity_W_per_m_K": 0.86, "conductivity_by_axis_W_per_m_K": {"a": 0.87, "b": 0.87, "c": 0.86}, "isotopically_pure_conductivity_W_per_m_K": 0.87, "conductivity_in_100_nm_grains_W_per_m_K": 0.82, "frequency_below_which_heat_is_carried_in_100_nm_grains_cm-1": {"50%": 52, "90%": 343}, "percent_of_heat_by_the_lowest_three_branches_in_100_nm_grains": 53, "lattice_thermal_diffusivity_mm2_per_s": 0.38, "isochoric_heat_capacity_MJ_per_m3_K": 2.29, "heat_carriers": {"median_free_path_nm": 2.0, "median_speed_km_per_s": 1.3, "median_lifetime_ps": 1.7, "percent_of_heat_capacity_that_carries_half_the_heat": 4.1}, "frequency_below_which_heat_is_carried_cm-1": {"50%": 47, "90%": 340}, "percent_of_heat_by_frequency_cm-1": {"0 to 50": 52, "50 to 100": 18, "100 to 150": 5, "150 to 200": 7, "200 to 250": 1, "250 to 300": 3, "300 to 350": 7, "350 to 400": 4, "over 400": 4}, "percent_of_heat_by_branch": {"1": 13, "2": 20, "3": 23, "4": 3, "5": 2, "6": 1, "7 to 36": 38}, "modes_that_carry_the_most_heat": [{"branch": 3, "at": "q = (1/9, 0, 0)", "equivalent_wavevectors": 4, "frequency_cm-1": 21, "speed_km_per_s": 3.0, "lifetime_ps": 11, "percent_of_heat": 3.8}, {"branch": 3, "at": "q = (1/9, 0, 1/5)", "equivalent_wavevectors": 8, "frequency_cm-1": 27, "speed_km_per_s": 2.9, "lifetime_ps": 5.4, "percent_of_heat": 2.9}, {"branch": 3, "at": "q = (0, 0, 1/5)", "equivalent_wavevectors": 2, "frequency_cm-1": 17, "speed_km_per_s": 3.0, "lifetime_ps": 19, "percent_of_heat": 2.7}, {"branch": 2, "at": "q = (1/9, 0, 1/5)", "equivalent_wavevectors": 8, "frequency_cm-1": 12, "speed_km_per_s": 1.4, "lifetime_ps": 12, "percent_of_heat": 1.5}, {"branch": 3, "at": "q = (1/9, 1/9, 1/5)", "equivalent_wavevectors": 8, "frequency_cm-1": 33, "speed_km_per_s": 2.8, "lifetime_ps": 3.1, "percent_of_heat": 1.4}, {"branch": 3, "at": "q = (1/9, 0, 2/5)", "equivalent_wavevectors": 8, "frequency_cm-1": 39, "speed_km_per_s": 2.7, "lifetime_ps": 3.6, "percent_of_heat": 1.3}, {"branch": 2, "at": "q = (1/9, 1/9, 1/5)", "equivalent_wavevectors": 8, "frequency_cm-1": 17, "speed_km_per_s": 1.5, "lifetime_ps": 9.5, "percent_of_heat": 1.3}, {"branch": 2, "at": "q = (1/9, 1/9, 0)", "equivalent_wavevectors": 4, "frequency_cm-1": 15, "speed_km_per_s": 1.6, "lifetime_ps": 16, "percent_of_heat": 1.3}], "heat_capacity_weighted_anharmonic_linewidth_percent_of_frequency": 6.5, "cubic_forces_at_classical_thermal_displacements_percent_of_harmonic": 15, "four_phonon_percent_of_heat_carrying_phonons_scattering": 23, "tunnelling_percent_of_conductivity": 31}, "structure": {"origin_choice": 2, "cell": {"a": 5.366, "c": 11.583}, "sites": [["Ag", "4a", 0, 0.25, 0.125], ["Re", "4b", 0, 0.25, 0.625], ["O", "16f", 0.1361, 0.02, 0.7097]], "relaxed_in": "r²SCAN", "starting_structure": "a measured one from the Crystallography Open Database"}, "ground_state": {"method": "r²SCAN", "program": "dft", "energy_above_hull_meV_per_atom": 0, "magnetic_order": "none"}, "notes_on_the_results": {"notes": ["The conductivity would be 23% higher without four-phonon scattering, and unchanged in the relaxation-time approximation.", "Our own correction for the longest sound waves, which phono3py's mesh samples poorly, gives 6% of the conductivity.", "The grains' walls are taken to scatter every phonon. The conductivity in grains includes 0.27 W/(m K) of tunnelling, which was calculated again with the walls' scattering added to the modes' widths.", "Tunnelling isn't calculated again for the mean values without four-phonon scattering and with one isotope of each element, but is held at 0.27 W/(m K).", "By the fitted force constants, the lowest optical mode at Γ is 64 cm⁻¹, moving the atoms mostly along c, with 48% of its kinetic energy on Ag and 43% on Re; and the lowest mode of the waves that double the cell, at the zone-boundary point q = (0, 0, 1), is 26 cm⁻¹, moving the atoms mostly perpendicular to c, with 55% of its kinetic energy on Re, 31% on O and 14% on Ag. Under 40 cm⁻¹ the fit can be off by tens of cm⁻¹, and can hide a weak instability. A mode can be low because its atoms are heavy, so these shares needn't show which atom is held most loosely.", "At 300 K its phonons are strongly damped. Heat then also shifts their frequencies, which is left out, and can change the value by a third or more.", "A separate calculation of its harmonic spectrum, by frozen waves, found no imaginary mode at its own wavevectors."]}, "run_times": {"this_property": ["Drawing of randomly displaced supercells: 2 s on 4 vCPUs (Intel Xeon).", "r²SCAN single point, 102 runs: from 10 s (36 atoms, 4 k-points) to 25 s (48 atoms, 2×2×2 k-mesh) on 4 vCPUs (AMD EPYC), summing to 32 min.", "r²SCAN single point, 20 runs: from 7 s (60 atoms, 6 k-points) to 16 s (60 atoms, 12 k-points) on 16 vCPUs (AMD EPYC), summing to 3.4 min.", "r²SCAN DFPT permittivity and Born charges with their ground state (12 atoms, 5×5×5 k-mesh, further k-points of its own for the field's response): 17 s on 16 vCPUs (AMD EPYC).", "phono3py and FourPhonon, phonon Boltzmann transport with three-phonon scattering and randomly sampled four-phonon processes, after a fit of force constants to given forces (12 atoms, 810 three-phonon q-points): 3.2 min on 16 vCPUs (AMD EPYC).", "Together these used 4.0 vCPU-hours."]}}